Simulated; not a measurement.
{"material": "MgHg2", "space_group": "I4/mmm (139)", "method": "Plane-wave PAW DFT in our DFT code, on a perfect, fully ordered crystal, which may really be disordered, or stable only at another pressure or temperature. The main method, r²SCAN, relaxed it at 0 K within its space group, and searched its primitive cell for a lower electronic or magnetic state. Its Fermi surface is in r²SCAN, PBEsol, LAK (the meta-GGA of Lebeda, Aschebrock and Kümmel), HSE06 and r²SCAN with spin–orbit coupling, all from that structure and any moments, with no further search. Spin–orbit coupling is left out unless it's named. The interpolated bands were cut into sheets at a row of energies, for a thermal mean at 295 K, and Chambers's formula was summed over the electrons' semiclassical orbits on them, without magnetic breakdown. Except in any section on phonons, the scattering isn't calculated. Every state is assumed to have either the same mean free path λ or the same relaxation time, whose size then cancels from the weak-field Hall coefficient. In r²SCAN, PBEsol, LAK, HSE06 and r²SCAN with spin–orbit coupling the sheets are the program's coarser ones, since the run with the usual ones failed. The Hall tensors for assumed scattering in r²SCAN, PBEsol, LAK, HSE06 and r²SCAN with spin–orbit coupling, at 295 K, and any bands' parts of them, come instead from further runs, in which our own code summed the weak-field limit of Chambers's formula over the sheets' triangles, with no orbits. Those sheets were cut at the usual accuracy, though in r²SCAN, PBEsol, LAK, HSE06 and r²SCAN with spin–orbit coupling without the program's optional refinement.", "definitions": "The Hall tensor R is that of E = (R B) × J, and is negative for electrons. Its mean is a third of its trace. The Hall density is 1/|eR|, from that mean, and counts the carriers only for a single round pocket. ρλ is the resistivity times an equal path, and its mean is that of the mean conductivity. The Hall mobility is the size of the mean R over the mean resistivity, so in an anisotropic metal it mixes directions. It's left out where the anisotropy is extreme, or puts it above the mobility for every choice of axes. The ballistic conductance is per area of the named plane. x lies along a, y in the plane of a and b, and z at right angles to both.", "tests": "Our tests, as shares of a Hall tensor's largest component (or of 0.5e-10 m³/C, if that is more), for assumed scattering: in the main method, finer meshes and sheets moved about 4,000 metals' tensors at 0 K by a median 0.3%, about one in 100 by over 10%, and the worst by 56%. Our own sum over the triangles stands in for the orbits where the usual sheets failed, where ρλ differs over tenfold between directions, or where the tensors at 0 and 295 K lie very far apart. In PBEsol, VASP with BoltzTraP2 repeated 131 cells of up to 8 atoms within a median 2.5% for equal paths and 5% for equal times, though a tenth were over about 20% off, and the worst 73%. The finer settings moved the mean transverse magnetoresistance at 100 T nm by a median 0.3% of itself and up to 20%, where it's over 0.001%. HSE06's k-mesh is twice as coarse as the others', and neither it nor the phonons' meshes were tested.", "lab_check": "Our Hall coefficients missed their lab check, which was fixed beforehand for equal paths. In 15 nonmagnetic compounds at room temperature, two of them silicides and none an aluminide, the main method's differed from the measured ones by a median 59%, with one sign wrong, and 5 of 14 elements' signs were wrong too. For equal times the compounds' differed by 57%, with no sign wrong. With the phonons' own scattering they differed by 39%, with no sign wrong, in the 14 that gave a value. Most of the measurements are of films or were read off figures, and three doubtful ones were left out. Other studies of three of our worst misses, which we looked for only afterwards, differ from those used by up to tenfold and lie nearer to ours, so these figures may overstate our errors up to twofold.", "series": ["The Hg–Mg system: Hall coefficients"], "doubts": ["Some of these results are doubtful; see the notes after them."], "with_the_phonons'_scattering": {"method": "The linearised Boltzmann equation was solved at 295 K, at each functional's own 0 K lattice and without spin–orbit coupling, with harmonic phonons and their couplings from density-functional perturbation theory. It leaves out thermal expansion, anharmonicity, defects and all other scattering. The mean free path is ρλ over the resistivity, averaged over three axes.", "doubts": ["Some of these results are doubtful; see the notes after them."], "by_method": {"r²SCAN": {"Hall_coefficient_1e-10_m3_C": {"field along a": -1.35, "field along c": -1.9, "mean": -1.53}, "resistivity_uohm_cm": {"along a": 13.8, "along c": 22.0, "mean": 15.7}, "mean_free_path_nm": 8.27, "Hall_mobility_cm2_V_s": 9.8, "cell_lengths_A": [3.864, 3.864, 8.736]}, "PBEsol": {"Hall_coefficient_1e-10_m3_C": {"field along a": -1.15, "field along c": -1.94, "mean": -1.41}, "resistivity_uohm_cm": {"along a": 10.6, "along c": 17.6, "mean": 12.2}, "mean_free_path_nm": 10.5, "Hall_mobility_cm2_V_s": 12.0, "cell_lengths_A": [3.806, 3.806, 8.739]}, "RPBE": {"Hall_coefficient_1e-10_m3_C": {"field along a": -1.65, "field along c": -1.27, "mean": -1.52}, "resistivity_uohm_cm": {"along a": 21.1, "along c": 28.3, "mean": 23.0}, "mean_free_path_nm": 6.06, "Hall_mobility_cm2_V_s": 6.6, "cell_lengths_A": [3.995, 3.995, 9.051]}}, "the_resistivity's_lab_check": "This method missed its lab check. At room temperature the main method differed from the measured phonon-limited resistivities of 10 compounds by a factor of 1.6 on average (7 too low). Studies of one compound can differ by 70%. It differed from 16 less certain values, most of which include defects' resistance, by a factor of 1.9 on average (15 too low).", "notes_on_the_results": {"doubts": ["In RPBE the resistivity hadn't converged with the scattering's mesh."]}}, "Hall_coefficient_at_295_K_for_assumed_scattering_1e-10_m3_C": {"r²SCAN": {"equal_mean_free_paths": {"field along a": 0.908, "field along c": -2.11, "mean": -0.097}, "equal_relaxation_times": {"field along a": -1.23, "field along c": -2.57, "mean": -1.68}}, "PBEsol": {"equal_mean_free_paths": {"field along a": 0.661, "field along c": -1.94, "mean": -0.207}, "equal_relaxation_times": {"field along a": -1.27, "field along c": -2.44, "mean": -1.66}}, "LAK": {"equal_mean_free_paths": {"field along a": 0.956, "field along c": -1.91, "mean": 0.001}, "equal_relaxation_times": {"field along a": -1.44, "field along c": -2.38, "mean": -1.75}}, "HSE06": {"equal_mean_free_paths": {"field along a": 0.505, "field along c": -2.25, "mean": -0.414}, "equal_relaxation_times": {"field along a": -0.787, "field along c": -2.56, "mean": -1.38}}, "r²SCAN with spin–orbit coupling": {"equal_mean_free_paths": {"field along a": 0.56, "field along c": -1.81, "mean": -0.23}, "equal_relaxation_times": {"field along a": -1.71, "field along c": -2.84, "mean": -2.09}}}, "its_mean_for_equal_paths": {"sign": "It's within 0.05e-10 m³/C of zero in at least one method, so its sign is unsure.", "range_across_methods_1e-10_m3_C": 0.415, "as_percent_of_their_mean_size": 220.0}, "from_that_mean": {"PBEsol": {"sign": "as of electrons", "Hall_density_1e22_per_cm3": 30.1, "Hall_density_per_atom": 6.54, "Hall_mobility_for_each_nm_of_path_cm2_V_s": 0.16}, "HSE06": {"sign": "as of electrons", "Hall_density_1e22_per_cm3": 15.1, "Hall_density_per_atom": 3.28, "Hall_mobility_for_each_nm_of_path_cm2_V_s": 0.324}, "r²SCAN with spin–orbit coupling": {"sign": "as of electrons", "Hall_density_1e22_per_cm3": 27.2, "Hall_density_per_atom": 5.91, "Hall_mobility_for_each_nm_of_path_cm2_V_s": 0.162}}, "by_band_in_r²SCAN_for_equal_paths": {"about": "The bands near the Fermi level, upwards in energy, but for those with next to no part. Two that a screw axis sticks together on a face of the zone count as one.", "bands": [{"percent_of_the_conductivity": 5.7, "part_of_the_mean_Hall_coefficient_1e-10_m3_C": 0.664}, {"percent_of_the_conductivity": 38.2, "part_of_the_mean_Hall_coefficient_1e-10_m3_C": 1.65}, {"percent_of_the_conductivity": 56.1, "part_of_the_mean_Hall_coefficient_1e-10_m3_C": -2.35}, {"percent_of_the_conductivity": 0.1, "part_of_the_mean_Hall_coefficient_1e-10_m3_C": -0.052}]}, "magnetoresistance": {"about": "The rise of the resistivity in a field, in % and to no finer than 0.001, for equal paths. It depends only on the field times the path. A mean is over fields and currents along x, y and z. These values have no lab check.", "transverse_mean": {"r²SCAN": {"100 T nm": 1.8, "1000 T nm": 44.0}, "PBEsol": {"100 T nm": 1.9, "1000 T nm": 44.0}, "LAK": {"100 T nm": 1.9, "1000 T nm": 45.0}, "HSE06": {"100 T nm": 1.9, "1000 T nm": 43.0}, "r²SCAN with spin–orbit coupling": {"100 T nm": 1.4, "1000 T nm": 40.0}}, "longitudinal_mean": {"r²SCAN": {"100 T nm": 1.0, "1000 T nm": 19.0}, "PBEsol": {"100 T nm": 1.1, "1000 T nm": 19.0}, "LAK": {"100 T nm": 1.2, "1000 T nm": 20.0}, "HSE06": {"100 T nm": 1.1, "1000 T nm": 18.0}, "r²SCAN with spin–orbit coupling": {"100 T nm": 0.68, "1000 T nm": 16.0}}, "in_r²SCAN_at_100_T_nm": {"field along x": {"current along x": 0.94, "current along y": 1.1, "current along z": 2.6}, "field along y": {"current along x": 1.1, "current along y": 0.94, "current along z": 2.6}, "field along z": {"current along x": 1.6, "current along y": 1.6, "current along z": 1.2}}}, "Fermi_surface": {"r²SCAN": {"rho_lambda_1e-16_ohm_m2": {"along a": 11.6, "along c": 17.5, "mean": 13.1}, "mean_speed_1e5_m_s": 12.7, "ballistic_conductance_1e15_S_m2": {"(001)": 0.48, "(100)": 0.601, "(110)": 0.615, "(101)": 0.592, "(111)": 0.614}}, "PBEsol": {"rho_lambda_1e-16_ohm_m2": {"along a": 11.6, "along c": 16.9, "mean": 13.0}, "mean_speed_1e5_m_s": 12.3, "ballistic_conductance_1e15_S_m2": {"(001)": 0.489, "(100)": 0.601, "(110)": 0.616, "(101)": 0.595, "(111)": 0.615}}, "LAK": {"rho_lambda_1e-16_ohm_m2": {"along a": 12.1, "along c": 16.7, "mean": 13.3}, "mean_speed_1e5_m_s": 12.6, "ballistic_conductance_1e15_S_m2": {"(001)": 0.489, "(100)": 0.583, "(110)": 0.601, "(101)": 0.579, "(111)": 0.599}}, "HSE06": {"rho_lambda_1e-16_ohm_m2": {"along a": 11.4, "along c": 17.1, "mean": 12.8}, "mean_speed_1e5_m_s": 14.1, "ballistic_conductance_1e15_S_m2": {"(001)": 0.487, "(100)": 0.612, "(110)": 0.627, "(101)": 0.607, "(111)": 0.628}}, "r²SCAN with spin–orbit coupling": {"rho_lambda_1e-16_ohm_m2": {"along a": 12.4, "along c": 19.9, "mean": 14.2}, "mean_speed_1e5_m_s": 12.0, "ballistic_conductance_1e15_S_m2": {"(001)": 0.431, "(100)": 0.557, "(110)": 0.574, "(101)": 0.55, "(111)": 0.573}}}, "at_0_K": {"Hall_coefficient_1e-10_m3_C": {"r²SCAN": {"equal_mean_free_paths": {"field along a": 1.11, "field along c": -2.04, "mean": 0.061}, "equal_relaxation_times": {"field along a": -1.21, "field along c": -2.58, "mean": -1.66}}}, "largest_change_of_a_component_with_finer_meshes_and_sheets_in_r²SCAN": {"equal_mean_free_paths": {"1e-10_m3_C": 0.002, "percent_of_the_largest_component": 0.1}, "equal_relaxation_times": {"1e-10_m3_C": 0.002, "percent_of_the_largest_component": 0.1}}}, "copper_calculated_likewise": {"Hall_coefficient_at_295_K_1e-10_m3_C": {"with_the_phonons'_scattering": {"r²SCAN": -0.399, "PBEsol": -0.389, "RPBE": -0.477}, "equal_mean_free_paths": {"r²SCAN": -0.357, "PBEsol": -0.358, "LAK": -0.35, "HSE06": -0.375}, "equal_relaxation_times": {"r²SCAN": -0.452, "PBEsol": -0.453, "LAK": -0.444, "HSE06": -0.472}}, "transverse_magnetoresistance_at_100_T_nm_percent": {"r²SCAN": 0.027, "PBEsol": 0.027, "LAK": 0.027, "HSE06": 0.028}}, "structure_in_r²SCAN": {"conventional_cell": {"lengths_A": [3.8642, 3.8642, 8.7356], "angles_deg": [90.0, 90.0, 90.0]}, "primitive_vectors_A": [[-1.9321, 1.9321, 4.3678], [1.9321, -1.9321, 4.3678], [1.9321, 1.9321, -4.3678]], "fractional_sites": [["Mg", 0.0, 0.0, 0.0], ["Hg", 0.3331, 0.3331, 0.0], ["Hg", 0.6669, 0.6669, 0.0]]}, "notes_on_the_results": {"doubts": ["For a field along at least one axis, the Hall coefficient's sign depends on the scattering.", "In r²SCAN its bands' parts of the mean Hall coefficient for equal paths nearly cancel, so unequal scattering could change even its sign."]}, "run_times": ["r²SCAN relaxation of the crystal, with a search for lower electronic states, in our DFT code (3 atoms): 341 s on 32 vCPUs (Intel Xeon).", "r²SCAN Fermi sheets at 295 K, with their orbits in a magnetic field, in our DFT code, in which at least one calculation stopped for want of memory: 89 s on 16 vCPUs (Intel Xeon).", "r²SCAN Fermi sheets at 295 K, with their orbits in a magnetic field, in our DFT code (3 atoms): 56 s on 16 vCPUs (AMD EPYC).", "r²SCAN Fermi sheets at 0 K, with their orbits in a magnetic field, in our DFT code, 2 runs (3 atoms): 54 to 56 s each on 16 vCPUs (Intel Xeon).", "PBEsol Fermi sheets at 295 K, with their orbits in a magnetic field, in our DFT code, in which at least one calculation stopped for want of memory: 146 s on 16 vCPUs (Intel Xeon).", "PBEsol Fermi sheets at 295 K, with their orbits in a magnetic field, in our DFT code (3 atoms): 33 s on 16 vCPUs (AMD EPYC).", "LAK Fermi sheets at 295 K, with their orbits in a magnetic field, in our DFT code, in which at least one calculation stopped for want of memory: 59 s on 16 vCPUs (AMD EPYC).", "LAK Fermi sheets at 295 K, with their orbits in a magnetic field, in our DFT code (3 atoms): 53 s on 16 vCPUs (Intel Xeon).", "HSE06 Fermi sheets at 295 K, with their orbits in a magnetic field, in our DFT code, in which at least one calculation stopped for want of memory: 81 s on 16 vCPUs (AMD EPYC).", "HSE06 Fermi sheets at 295 K, with their orbits in a magnetic field, in our DFT code (3 atoms): 38 s on 16 vCPUs (AMD EPYC).", "r²SCAN with spin–orbit coupling Fermi sheets at 295 K, with their orbits in a magnetic field, in our DFT code, in which at least one calculation stopped for want of memory: 58 s on 16 vCPUs (AMD EPYC).", "r²SCAN with spin–orbit coupling Fermi sheets at 295 K, with their orbits in a magnetic field, in our DFT code (3 atoms): 40 s on 16 vCPUs (AMD EPYC).", "r²SCAN phonons and their Hall coefficient, in our DFT code (3 atoms): 441 s on 32 vCPUs (AMD EPYC).", "PBEsol relaxation of the crystal, with a search for lower electronic states, in our DFT code (3 atoms): 94 s on 32 vCPUs (AMD EPYC).", "PBEsol phonons and their Hall coefficient, in our DFT code (3 atoms): 1,379 s on 32 vCPUs (Intel Xeon).", "RPBE relaxation of the crystal, with a search for lower electronic states, in our DFT code (3 atoms): 241 s on 32 vCPUs (Intel Xeon).", "RPBE phonons and their Hall coefficient, in our DFT code (3 atoms): 1,409 s on 32 vCPUs (AMD EPYC 9755).", "r²SCAN Fermi sheets at 295 K, for the sum over their triangles, in our DFT code (3 atoms): 40 s on 16 vCPUs (AMD EPYC).", "PBEsol Fermi sheets at 295 K, for the sum over their triangles, in our DFT code (3 atoms): 48 s on 16 vCPUs (AMD EPYC).", "LAK Fermi sheets at 295 K, for the sum over their triangles, in our DFT code (3 atoms): 121 s on 16 vCPUs (Intel Xeon).", "HSE06 Fermi sheets at 295 K, for the sum over their triangles, in our DFT code (3 atoms): 52 s on 16 vCPUs (AMD EPYC).", "r²SCAN with spin–orbit coupling Fermi sheets at 295 K, for the sum over their triangles, in our DFT code (3 atoms): 36 s on 16 vCPUs (AMD EPYC)."]}